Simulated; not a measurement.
{"title": "HF turning OH into H₂O, on GaN(0001), with OH on three in four of the top Ga atoms and H₂O on the rest", "sort": "an anion's removal by an acid", "process": "chemical etching, by neutral molecules or atoms in a vacuum, with no ions, light or solvent", "equation": "*Ga + *OH + HF(g) → *Ga–F + H₂O(g)", "notation": "A star marks an atom that is bound to the rest of the solid, a dot a dangling bond, and (g) one molecule or atom in the gas.", "surface": "GaN(0001), with OH on three in four of the top Ga atoms and H₂O on the rest.", "molecules": ["HF, hydrogen fluoride"], "series": [{"series": "A molecule parts over two of the surface's atoms (the proton's relay: none; the surface: GaN(0001), with OH on three in four of the top Ga atoms and H₂O on the rest; the atoms to which its halves are drawn: Ga and OH)", "what_changes": "the etchant", "here": "HF"}, {"series": "A molecule parts over two of the surface's atoms (the etchant: HF; the surface: GaN(0001), with OH on three in four of the top Ga atoms and H₂O on the rest; the atoms to which its halves are drawn: Ga and OH)", "what_changes": "the proton's relay", "here": "none"}, {"series": "A molecule parts over two of the surface's atoms (the etchant: HF; the proton's relay: none; the atoms to which its halves are drawn: a cation and OH)", "what_changes": "the surface and its site", "here": "GaN(0001), with OH on three in four of the top Ga atoms and H₂O on the rest; Ga and OH"}], "method": {"slab": "The slab was cut from the bulk crystal, with 4 bilayers, and H on three in four of the back's N atoms, which fills its bands. The lowest 2 bilayers and those H are held. The top's arrangement is the lowest in DFT of several that annealing with the learned potential PET-MAD-S proposed. For this record DFT relaxed all but the 57 held atoms of the slab's 132 (Ga₄₈N₄₈H₂₄O₁₂), in a periodic cell of 11.01 by 11.01 Å at 120° (1.05 nm²) that is 27.5 Å high.", "dft": "Plane-wave PAW DFT, with a cutoff of 570 eV (around which the plane waves fade out), a 2×2 mesh of k-points shifted from Γ by 0.5 and 0.5 of a step, Gaussian smearing of 0.01 eV and a dipole correction. Each gas is one molecule in a box, at the same cutoff. Structures were converged on r²SCAN+rVV10's own forces, to 0.03 eV/Å unless a doubt says otherwise, by our optimiser, in which a learned potential only chooses the next point. Each energy is then a single point with a search for lower electronic states, magnetic ones included. The values in HSE06-D3(BJ), rev-vdW-DF2, RPBE and ωB97M-V are such single points on r²SCAN+rVV10's structures, and not those methods' own minima or saddles. RPBE has no dispersion term, so can put a state that dispersion binds, as it does a large adsorbed molecule, far too high.", "search": "Paths were searched with the potential PET-MAD (PET-MAD-S 1.6, learned from r²SCAN without spin), with D3(BJ) added. From 6 choices of reacting atoms it relaxed 179 poses with the bonds half made, tried to climb from 26 of them to saddles, and drove the bonds from 16 other starts, and found 28 paths, repeats included. The choices were of these sorts: over two bonded atoms; over two atoms that aren't bonded. 9 of the lowest paths were then tried in DFT. The record gives one that runs downhill from the gas if there is one, and otherwise the lowest, preferring those without side reactions. Each saddle has a negative curvature in DFT, and was followed down on both sides. A lower path, or another reaction altogether, may exist. Any barrier between the gas and the path's start wasn't searched for in DFT. Beside those counts, a second search from 40 new starts, with another learned potential, offered DFT two further paths. The path that is given came from it. The lowest product was also sought by a second search, from new starts.", "zero_point_terms": "They are harmonic, from the vibrations of 13 atoms at and around the reacting bonds, with all the others held.", "warnings": "The optimiser's points go through the program's interface for dynamics, which can warn of a trajectory's energy whenever the search jumps to an unrelated structure. A real change of electronic state at a given structure shows against its single point, and is then listed as a doubt."}, "known_errors": ["This sort of step hasn't been checked against measurements. Where 17 saddles from the same search were set against experiments, mostly for small molecules on silicon and metals, r²SCAN+rVV10's energy from the gas was off by 0.38 eV on average (70% of their mean size), and too low in 16.", "In a random 44 steps with a whole barrier, a harder search from another seed moved that by a mean 0.04 eV (3%), and lowered no highest saddle by over 0.05 eV, but in two it found only a barrier 0.3 or 0.5 eV (5 or 48%) higher. Of eight with a partial or stray path, it lowered one by 1.05 eV (75% of those barriers' mean). Of 11 with no barrier, it gave a saddle in one. ", "Energies are electronic ones, extrapolated to no smearing, with no zero-point, thermal or entropy terms and no spin–orbit coupling. They hold for this slab and coverage, and the slab's size wasn't varied for this case."], "doubts": ["The slab is undoped, so the field of the crystal's spontaneous polarisation isn't screened by carriers.", "Some of these results are doubtful; see the notes after them."], "reacting_bonds": {"mechanism_searched": "The molecule's F goes to Ga. Its H goes to OH, which leaves as H₂O.", "site_and_mechanism": "over two atoms that aren't bonded", "bonds_to_form": ["Ga85–F133", "O131–H134"], "bonds_to_break": ["F133–H134"], "bonds_free_to_break_or_stay": ["O131–Ga96"]}, "outcome": "One saddle was found on the path. The step's largest rise is from the path's start to the products apart. Once what leaves is taken away, F133 moves by 1.9 Å and bonds to Ga96. No path with both motions was calculated, and one may rise higher.", "values": [{"quantity": "barrier, for a later part of the step", "definition": "The energy of the saddle less that of the path's start.", "eV": {"r²SCAN+rVV10": 0.28, "HSE06-D3(BJ)": 0.38, "rev-vdW-DF2": 0.36, "RPBE": 0.55, "ωB97M-V": 0.26}, "agreement": "The slab's 4 methods with dispersion span 0.12 eV, or 43% of r²SCAN+rVV10's value.", "zero_point_term_to_add_eV": {"r²SCAN+rVV10": 0.01}}, {"quantity": "saddle's energy from the gas, for a later part of the step", "definition": "The energy of the saddle less that of the reactants apart. It's negative where the saddle lies below the gas's level.", "eV": {"r²SCAN+rVV10": -0.7, "HSE06-D3(BJ)": -0.53, "rev-vdW-DF2": -0.56, "RPBE": 0.04, "ωB97M-V": -0.53}, "agreement": "The slab's 4 methods with dispersion agree on the sign, and span 0.17 eV, or 24% of r²SCAN+rVV10's value. RPBE, without dispersion, has the opposite sign to r²SCAN+rVV10.", "zero_point_term_to_add_eV": {"r²SCAN+rVV10": 0.13}}, {"quantity": "reverse barrier, for a part of the step", "definition": "The energy of the saddle less that of the path's end.", "eV": {"r²SCAN+rVV10": 0.14, "HSE06-D3(BJ)": 0.07, "rev-vdW-DF2": 0.06, "RPBE": 0.0, "ωB97M-V": 0.14}, "agreement": "The slab's 4 methods with dispersion span 0.08 eV, or 57% of r²SCAN+rVV10's value.", "zero_point_term_to_add_eV": {"r²SCAN+rVV10": 0.0}}, {"quantity": "largest rise", "definition": "Each method's own largest rise from one state to a later one, between the reactants and the products, among the states that it calculated. In r²SCAN+rVV10 it's from the path's start to the products apart.", "eV": {"r²SCAN+rVV10": 0.68, "HSE06-D3(BJ)": 0.66, "rev-vdW-DF2": 0.66, "RPBE": 0.55, "ωB97M-V": 0.55}, "agreement": "The slab's 4 methods with dispersion span 0.13 eV, or 19% of r²SCAN+rVV10's value.", "zero_point_term_to_add_eV": {"r²SCAN+rVV10": -0.11}}, {"quantity": "adsorption energy", "definition": "The energy of the adsorbed complex less that of the reactants apart. It's negative where the gas binds, before it reacts. Only places near the reacting sites were searched.", "eV": {"r²SCAN+rVV10": -0.92, "HSE06-D3(BJ)": -0.85, "rev-vdW-DF2": -0.84, "RPBE": -0.41, "ωB97M-V": -0.73}, "agreement": "The slab's 4 methods with dispersion agree on the sign, and span 0.19 eV, or 21% of r²SCAN+rVV10's value. RPBE, without dispersion, has the same sign as r²SCAN+rVV10.", "zero_point_term_to_add_eV": {"r²SCAN+rVV10": 0.07}}, {"quantity": "reaction energy", "definition": "The energy of the products apart less that of the reactants apart. It's negative where the step releases energy. The surface after was relaxed from this path's end, and may not be in its lowest form.", "eV": {"r²SCAN+rVV10": -0.29, "HSE06-D3(BJ)": -0.25, "rev-vdW-DF2": -0.26, "RPBE": -0.4, "ωB97M-V": -0.24}, "agreement": "The slab's 4 methods with dispersion agree on the sign, and span 0.05 eV, or 17% of r²SCAN+rVV10's value. RPBE, without dispersion, has the same sign as r²SCAN+rVV10.", "zero_point_term_to_add_eV": {"r²SCAN+rVV10": 0.0}}, {"quantity": "reaction energy to the lowest product found", "definition": "The same equation's energy, to the lowest product of a separate search over sites and conformers, which a learned potential proposed and DFT relaxed. No path to that product was calculated. This case's series take this value. Its route or site: over two bonded atoms. In it Ga85 is bonded to F133, N84, N73 and N76; F133 is bonded to Ga85.", "eV": {"r²SCAN+rVV10": -0.35, "HSE06-D3(BJ)": -0.32, "rev-vdW-DF2": -0.33, "RPBE": -0.47, "ωB97M-V": -0.31}, "agreement": "The slab's 4 methods with dispersion agree on the sign, and span 0.04 eV, or 11% of r²SCAN+rVV10's value. RPBE, without dispersion, has the same sign as r²SCAN+rVV10."}, {"quantity": "reaction energy before anything leaves", "definition": "The energy of the path's end less that of the reactants apart.", "eV": {"r²SCAN+rVV10": -0.84, "HSE06-D3(BJ)": -0.61, "rev-vdW-DF2": -0.63, "RPBE": 0.03, "ωB97M-V": -0.68}, "agreement": "The slab's 4 methods with dispersion agree on the sign, and span 0.23 eV, or 27% of r²SCAN+rVV10's value.", "zero_point_term_to_add_eV": {"r²SCAN+rVV10": 0.13}}, {"quantity": "desorption energy of what leaves", "definition": "The energy of the products apart less that of the path's end. It includes the surface's relaxation afterwards, and no barrier to it was searched for.", "eV": {"r²SCAN+rVV10": 0.54, "HSE06-D3(BJ)": 0.36, "rev-vdW-DF2": 0.36, "RPBE": -0.43, "ωB97M-V": 0.43}, "agreement": "The slab's 4 methods with dispersion agree on the sign, and span 0.18 eV, or 33% of r²SCAN+rVV10's value. RPBE, without dispersion, has the opposite sign to r²SCAN+rVV10.", "zero_point_term_to_add_eV": {"r²SCAN+rVV10": -0.13}}], "notes": ["No rate is given, since the barrier or the vibrations that were calculated don't support one."], "states": {"about": "All of these are r²SCAN+rVV10's, unless a key names another method. An atom's number is its place in the cell, and a bonded neighbour is any atom within about 1.3 times the sum of the covalent radii, which at a saddle can be a mere contact. Energies count from the surface before the step, with any arriving gas far away. An imaginary wavenumber is from DFT's curvature along a direction that the optimiser's model gave, so its size is a lower limit. Stiff vibrations are the harmonic ones above 1300 cm⁻¹, of the atoms around the reacting bonds alone. A slab's gap and edges are those of the whole thin slab at its k-points, surface states and underside included, so they aren't the material's own. Those points omit Γ, so they can overstate even the slab's gap, and serve only to compare states. Where a molecule has no bound empty level, its LUMO is a state of its box. The dipole is the whole cell's, and is positive where its positive end is on top.", "in_order": [{"state": "the surface before the step", "is": "a minimum", "lengths_Å": {"O131–Ga96": 1.84}, "stiff_vibrations_per_cm": [3706, 3812], "bonded_neighbours_Å": {"Ga85": "O106 1.84, N84 1.94, N73 1.95, N76 1.96", "Ga96": "O131 1.84, N84 1.94, N75 1.95, N80 1.95", "O131": "H132 0.97, Ga96 1.84"}, "bader_charges_e": {"Ga85": 1.74, "Ga96": 1.74, "O131": -1.27}, "gap_eV": {"r²SCAN+rVV10": 3.03, "HSE06-D3(BJ)": 3.76}, "band_edges_from_the_vacuum_eV": {"r²SCAN+rVV10": {"highest_filled": -6.6, "lowest_empty": -3.56}, "HSE06-D3(BJ)": {"highest_filled": -7.2, "lowest_empty": -3.44}}, "dipole_e_Å": -1.27}, {"state": "the arriving gas", "is": "a molecule of HF", "lengths_Å": {"F133–H134": 0.92}, "stiff_vibrations_per_cm": [4095], "bonded_neighbours_Å": {"F133": "H134 0.92", "H134": "F133 0.92"}, "bader_charges_e": {"F133": -0.72, "H134": 0.72}, "homo_lumo_gap_eV": {"r²SCAN+rVV10": 9.73, "HSE06-D3(BJ)": 10.74}}, {"state": "the adsorbed complex", "is": "a minimum off the path, the lowest that was found with the gas whole, which may lie at another site", "energy_eV": -0.92, "lengths_Å": {"F133–H134": 1.09, "H134–O106": 1.25, "F133–H110": 1.72}, "stiff_vibrations_per_cm": [1459, 1532, 3415, 3746], "bonded_neighbours_Å": {"O106": "H108 0.98, H134 1.25, Ga85 1.86", "H110": "O109 0.98", "F133": "H134 1.09", "H134": "F133 1.09, O106 1.25"}, "bader_charges_e": {"O106": -1.29, "H110": 0.63, "F133": -0.79, "H134": 0.7, "sum over the atoms from the gas": -0.08}, "gap_eV": {"r²SCAN+rVV10": 3.03, "HSE06-D3(BJ)": 3.76}, "dipole_e_Å": -1.49, "other_bonds_since_the_reactants": "O106–H134 formed"}, {"state": "the path's start", "is": "a minimum", "energy_eV": -0.98, "lengths_Å": {"Ga85–F133": 3.71, "O131–H134": 1.06, "F133–H134": 1.34, "O131–Ga96": 1.91}, "stiff_vibrations_per_cm": [1669, 2164, 2895, 3559], "bonded_neighbours_Å": {"Ga85": "O106 1.82, N73 1.94, N84 1.95, N76 1.96", "Ga96": "O131 1.91, N84 1.93, N75 1.93, N80 1.93", "O131": "H132 1.01, H134 1.06, Ga96 1.91", "F133": "none", "H134": "O131 1.06"}, "bader_charges_e": {"Ga85": 1.74, "Ga96": 1.74, "O131": -1.29, "F133": -0.78, "H134": 0.68, "sum over the atoms from the gas": -0.1}, "gap_eV": {"r²SCAN+rVV10": 3.03, "HSE06-D3(BJ)": 3.76}, "dipole_e_Å": -1.52}, {"state": "the saddle", "is": "a saddle", "energy_eV": -0.7, "lengths_Å": {"Ga85–F133": 2.78, "O131–H134": 1.03, "F133–H134": 1.39, "O131–Ga96": 1.93}, "angles_deg": {"H134–F133–Ga85": 99, "F133–H134–O131": 159, "Ga96–O131–H134": 99}, "imaginary_wavenumber_per_cm": 116, "stiff_vibrations_per_cm": [1649, 2629, 2799, 3708], "bonded_neighbours_Å": {"Ga85": "O106 1.85, N73 1.96, N84 1.96, N76 1.96", "Ga96": "N84 1.92, N80 1.93, N75 1.93, O131 1.93", "O131": "H132 1.02, H134 1.03, Ga96 1.93", "F133": "none", "H134": "O131 1.03"}, "bader_charges_e": {"Ga85": 1.75, "Ga96": 1.74, "O131": -1.28, "F133": -0.82, "H134": 0.67}, "gap_eV": {"r²SCAN+rVV10": 3.04, "HSE06-D3(BJ)": 3.76}, "dipole_e_Å": -1.28}, {"state": "the path's end", "is": "a minimum", "energy_eV": -0.84, "lengths_Å": {"Ga85–F133": 2.3, "O131–H134": 0.98, "F133–H134": 1.66, "O131–Ga96": 1.97}, "stiff_vibrations_per_cm": [1650, 2223, 3479, 3831], "bonded_neighbours_Å": {"Ga85": "O106 1.87, N76 1.97, N84 1.97, N73 1.99, F133 2.30", "Ga96": "N84 1.92, N75 1.92, N80 1.93, O131 1.97", "O131": "H134 0.98, H132 1.05, Ga96 1.97", "F133": "Ga88 2.01, Ga85 2.30", "H134": "O131 0.98"}, "bader_charges_e": {"Ga85": 1.79, "Ga96": 1.74, "O131": -1.25, "F133": -0.82, "H134": 0.64}, "gap_eV": {"r²SCAN+rVV10": 3.04, "HSE06-D3(BJ)": 3.77}, "dipole_e_Å": -1.13, "other_bonds_since_the_reactants": "Ga88–F133 formed"}, {"state": "the surface after the step", "is": "a minimum", "lengths_Å": {"Ga85–F133": 3.45}, "stiff_vibrations_per_cm": [3786], "bonded_neighbours_Å": {"Ga85": "O106 1.83, N84 1.95, N73 1.95, N76 1.96", "Ga96": "F133 1.81, N84 1.92, N80 1.93, N75 1.94", "F133": "Ga96 1.81"}, "bader_charges_e": {"Ga85": 1.75, "Ga96": 1.77, "F133": -0.77}, "gap_eV": {"r²SCAN+rVV10": 3.03, "HSE06-D3(BJ)": 3.76}, "band_edges_from_the_vacuum_eV": {"r²SCAN+rVV10": {"highest_filled": -6.77, "lowest_empty": -3.73}, "HSE06-D3(BJ)": {"highest_filled": -7.38, "lowest_empty": -3.62}}, "dipole_e_Å": -1.36, "other_bonds_since_the_reactants": "Ga96–F133 formed"}, {"state": "the leaving gas", "is": "a molecule of H₂O", "lengths_Å": {"O131–H134": 0.96}, "stiff_vibrations_per_cm": [1641, 3811, 3912], "bonded_neighbours_Å": {"O131": "H132 0.96, H134 0.96", "H134": "O131 0.96"}, "bader_charges_e": {"O131": -1.14, "H134": 0.57}, "homo_lumo_gap_eV": {"r²SCAN+rVV10": 7.22, "HSE06-D3(BJ)": 7.97}}]}, "structures": {"about": "Positions in Å of the reacting groups and the atoms that hold them, with the vacuum along +z. The minima and saddles are r²SCAN+rVV10's. The slab is periodic in its plane, so two bonded atoms may be printed a cell apart.", "the path's start": "N73 -1.85 6.37 14.73; N75 0.91 1.59 14.77; N76 0.93 4.75 14.76; N80 -1.83 0.03 14.70; N84 -1.83 3.21 14.73; Ga85 -0.92 4.80 15.41; Ga88 1.87 3.18 15.34; Ga96 -0.93 1.62 15.33; O106 -0.94 5.20 17.19; O131 -1.19 1.69 17.21; H132 -2.10 2.09 17.37; F133 0.25 3.11 18.50; H134 -0.52 2.26 17.81", "the saddle": "N73 -1.85 6.38 14.71; N75 0.91 1.60 14.80; N76 0.92 4.74 14.80; N80 -1.84 0.02 14.68; N84 -1.83 3.22 14.75; Ga85 -0.94 4.82 15.44; Ga88 1.86 3.17 15.44; Ga96 -0.95 1.60 15.32; O106 -1.25 5.36 17.18; O131 -1.29 1.56 17.21; H132 -2.21 1.96 17.36; F133 0.28 3.33 17.44; H134 -0.63 2.27 17.52", "the path's end": "N73 -1.84 6.37 14.73; N75 0.91 1.58 14.77; N76 0.93 4.76 14.75; N80 -1.84 0.02 14.69; N84 -1.83 3.22 14.74; Ga85 -0.90 4.79 15.48; Ga88 1.78 3.16 15.53; Ga96 -0.94 1.61 15.31; O106 -1.30 5.38 17.21; O131 -1.35 1.54 17.23; H132 -2.29 2.00 17.33; F133 0.28 3.37 16.85; H134 -0.70 2.20 17.53"}, "notes_on_the_results": {"doubts": ["At the path's start F133–H134 parted already. No saddle was located for that, and one may lie higher."]}, "run_times": ["search for the step's paths with the learned potential PET-MAD and D3(BJ) (134 atoms): 2,938 s on 16 vCPUs (AMD EPYC).", "starts for a second search with the learned potential PET-MAD and D3(BJ) (134 atoms): 317 s on 8 vCPUs (AMD EPYC).", "searches for saddles and their ends with a learned potential, and not DFT (134 atoms): 50 s on one shared H100.", "single points on a second search's paths with the learned potential PET-MAD and D3(BJ) (134 atoms): 260 s on 4 vCPUs (AMD EPYC).", "r²SCAN+rVV10 relaxation, with the learned potential PET-MAD choosing the steps, 10 runs (131 to 134 atoms): 82 to 417 s each on 16 vCPUs (AMD EPYC, AMD EPYC 9755, Intel Xeon, Intel Xeon 6975P-C).", "r²SCAN+rVV10 single point, with a search for lower electronic states, 13 runs (131 to 134 atoms): 122 to 375 s each on 16 vCPUs (AMD EPYC, Intel Xeon).", "r²SCAN+rVV10 relaxation of a molecule in the DFT code, with the learned potential PET-MAD choosing the steps, 2 runs (2 to 3 atoms): 11 to 29 s each on 8 vCPUs (AMD EPYC, Intel Xeon).", "r²SCAN+rVV10 single point of a molecule in the DFT code, with a search for lower electronic states, 2 runs (2 to 3 atoms): 15 to 17 s each on 8 vCPUs (AMD EPYC).", "r²SCAN+rVV10 search for saddles and their ends in the DFT code, with the learned potential PET-MAD choosing the steps (134 atoms): 3,159 s on 16 vCPUs (Intel Xeon 6975P-C).", "search for the lowest product with the learned potential PET-MAD and D3(BJ) (134 atoms): 357 s on 16 vCPUs (Intel Xeon).", "first guesses at the step's saddles with the learned potential PET-MAD and D3(BJ) (134 atoms): 494 s on 16 vCPUs (AMD EPYC).", "relaxations with a learned potential, and not DFT (131 atoms): 32 s on one shared H100.", "checks of the proposed structures with the learned potential PET-MAD and D3(BJ) (134 atoms): 56 s on 8 vCPUs (Intel Xeon).", "relaxations with the learned potential PET-MAD and D3(BJ) (131 atoms): 47 s on 8 vCPUs (AMD EPYC).", "rev-vdW-DF2 single point, with a search for lower electronic states, 3 runs (131 to 134 atoms): 122 to 130 s each on 16 vCPUs (AMD EPYC, Intel Xeon).", "RPBE single point, with a search for lower electronic states, 3 runs (131 to 134 atoms): 75 to 118 s each on 16 vCPUs (AMD EPYC).", "HSE06-D3(BJ) single point, with a search for lower electronic states (131 atoms): 595 s on 16 vCPUs (AMD EPYC).", "ωB97M-V single point, with a search for lower electronic states (131 atoms): 3,083 s on 16 vCPUs (AMD EPYC).", "rev-vdW-DF2 single point of a molecule in the DFT code, with a search for lower electronic states, 2 runs (2 to 3 atoms): 9 to 38 s each on 8 vCPUs (AMD EPYC, Intel Xeon).", "RPBE single point of a molecule in the DFT code, with a search for lower electronic states, 2 runs (2 to 3 atoms): 6 to 14 s each on 8 vCPUs (AMD EPYC, Intel Xeon).", "HSE06-D3(BJ) single point of a molecule in the DFT code, with a search for lower electronic states, 2 runs (2 to 3 atoms): 10 to 12 s each on 8 vCPUs (AMD EPYC).", "ωB97M-V single point of a molecule in the DFT code, with a search for lower electronic states, 2 runs (2 to 3 atoms): 30 to 33 s each on 8 vCPUs (AMD EPYC).", "HSE06-D3(BJ) single point, with a search for lower electronic states (132 atoms): 34 s on one H200.", "ωB97M-V single point, with a search for lower electronic states (132 atoms): 61 s on one H200.", "rev-vdW-DF2 single points on 4 structures in the DFT code, with a search for lower electronic states (134 atoms): 499 s on 16 vCPUs (Intel Xeon).", "RPBE single points on 4 structures in the DFT code, with a search for lower electronic states (134 atoms): 404 s on 16 vCPUs (AMD EPYC).", "HSE06-D3(BJ) single points on 4 structures in the DFT code, with a search for lower electronic states (134 atoms): 3,711 s on 16 vCPUs (AMD EPYC).", "ωB97M-V single points on 4 structures in the DFT code, with a search for lower electronic states (134 atoms): 14,065 s on 16 vCPUs (AMD EPYC).", "r²SCAN+rVV10 force constants by finite differences in the DFT code, 6 runs (131 to 134 atoms): 1,699 to 2,918 s each on 16 vCPUs (AMD EPYC, Intel Xeon).", "r²SCAN+rVV10 force constants by finite differences in the DFT code, 2 runs (2 to 3 atoms): 25 to 125 s each on 8 vCPUs (AMD EPYC, Intel Xeon).", "HSE06-D3(BJ) single point, with a search for lower electronic states (134 atoms): 26 s on one H100.", "ωB97M-V single point, with a search for lower electronic states (134 atoms): 61 s on one H100."]}